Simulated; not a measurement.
{"formula": "KNa2YBr6", "space_group": "R3", "property": "spin–orbit splittings at the band edges", "method": {"name": "r²SCAN with spin–orbit coupling", "program": "dft", "known_error": "In our tests on 11 semiconductors with no atom heavier than tellurium, r²SCAN's split-off energies were typically 5% under the measured ones (in Carrier and Wei, arXiv:cond-mat/0403409), while its gaps are usually too narrow, and its spin splittings have had only one test against measurement (Sakano et al., arXiv:1205.3005)."}, "notes": ["The bands, and so the gap, were made self-consistent with spin–orbit coupling, with no atom moved.", "Coordinates of k are in the reciprocal axes of the conventional cell.", "The remaining notes are on the crystal's structure and ground state.", "The gap of a halide in r²SCAN+rVV10 is typically 25 to 35% too narrow, by our tests."], "caution": "Some of these results are doubtful; see the notes after them.", "values": {"r²SCAN_gap_without_the_coupling_eV": 5.02, "r²SCAN_gap_with_the_coupling_eV": 4.86, "valence_top_at": "Γ", "conduction_bottom_at": "near k = (0.42, −0.08, 0.25)", "valence_spin_splitting_meV": 0, "valence_spin_splitting_coefficient_α_eV_Å": 0.05, "conduction_spin_splitting_meV": 29, "conduction_spin_splitting_coefficient_α_eV_Å": 0.14}, "structure": {"cell": {"a": 7.418, "c": 20.238}, "sites": [["K", "3a", 0, 0, 0], ["Na", "3a", 0, 0, 0.1945], ["Na", "3a", 0, 0, 0.7082], ["Y", "3a", 0, 0, 0.5163], ["Br", "9b", 0.0179, 0.3403, 0.1101], ["Br", "9b", 0.0653, 0.7111, 0.2709]], "relaxed_in": "r²SCAN+rVV10", "starting_structure": "a calculated one from the Alexandria database"}, "ground_state": {"method": "r²SCAN+rVV10", "program": "dft", "energy_above_hull_meV_per_atom": 26, "magnetic_order": "none"}, "notes_on_the_results": {"notes": ["Without the coupling, the valence edge at Γ has three levels within 38 meV. With it, the second pair of levels there lies 22 meV lower than the first, and the third 280 meV lower. The closest fit to one threefold level has a split-off energy of 267 meV. That doesn't count as a value, since without the coupling another level lies only 189 meV beyond them, and may be among those pairs.", "Without the coupling, the conduction edge at the zone-boundary point k = (0.5, 0, 0.5) has three levels within 206 meV. With it, the second pair of levels there lies 79 meV higher than the first, and the third 223 meV higher. The closest fit to one threefold level has a split-off energy of 72 meV, with the reverse of the coupling's sign in p orbitals. That doesn't count as a value, since unrelated levels can fit an energy so far under their spread by chance.", "Spins at the valence edge: the band's two branches lie within 1 meV of each other. Near Γ they part by 2αk, with a linear coefficient α of 0.05 eV Å across [0 0 1] and under 0.05 along it. The spins mix Rashba's pattern with a radial one. Their component along any one axis makes up at most 48% of their squared length, with each direction of k weighted by its splitting squared. But the spin–orbit field that splits the branches keeps less to one axis than the spins do, since they follow it more fully along some axes than along others. The field's share, which is the largest α² over the sum of α² along α's three principal axes, is 45%, and counts as the overall share. Rashba's pattern makes up 78% of the spins' squared length, with the same weights.", "Spins at the conduction edge: the band's two branches lie 29 meV apart. The edge lies 0.161 Å⁻¹ from the zone-boundary point k = (0.5, 0, 0.5), where time reversal makes them meet, and 12 meV lower than the band there. Near that point they part by 2αk, with a linear coefficient α of 0.14 eV Å roughly along [3 2 0] and next to nothing across it. The spins keep mostly to one axis, roughly along [2 1 0]. Their component along it makes up 95% of their squared length, with each direction of k weighted by its splitting squared. The points that are equivalent to it, or nearly, have other axes, and over them all the share is 44%. Rashba's pattern makes up 14% of the spins' squared length, with the same weights."]}, "run_times": {"this_property": ["r²SCAN single point, 2 runs (10 atoms): 8 s (3×3×3 k-mesh) and 20 s (5×5×5 k-mesh) on 4 vCPUs (Intel Xeon).", "r²SCAN single point with band energies, 4 runs (10 atoms, 3×3×3 k-mesh): from 11 s (bands at 15 k-points) to 28 s (bands at 51 k-points) on 4 vCPUs (Intel Xeon), summing to 71 s.", "r²SCAN+SOC single point with band energies (10 atoms, 3×3×3 k-mesh, with a search for the band edges over many further k-points): 27 s on 16 vCPUs (Intel Xeon).", "Together these used 14 vCPU-minutes."]}}